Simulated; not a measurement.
{"formula": "Gd2ReO5", "space_group": "P4/n", "property": "phonon spectrum", "method": {"name": "harmonic phonons by finite displacements in r²SCAN", "program": "The DFT code for the forces and phonopy 4.13 for the interpolation, with our own scripts for the force constants and sums", "known_error": "In our tests of r²SCAN on magnetic insulators, mostly with a U, the highest optical frequency at Γ, without any longitudinal shift, was typically 1% from the measured one and at worst 35% (17 crystals), and the entropy, which lacks the spins' part, up to 22% too low (4)."}, "notes": ["The force constants are from frozen waves at 8 distinct wavevectors, on a superlattice that is at least 11 Å across.", "Its magnetic state has less symmetry than its space group, as has any distortion that comes with it, which can split modes, and where it makes two kinds of one named point, the softer is listed.", "The LO–TO splitting is from Born charges and ε∞ found by perturbation theory with PBEsol, on the crystal as relaxed in PBEsol, so the longitudinal modes and the highest frequency are less sure than the rest.", "The sums over the modes are given whether or not the crystal survives to each temperature, and leave out anharmonicity, thermal expansion and the spins' part.", "An instability between the calculated wavevectors could be missed, as could a weak one to a uniform strain.", "The Debye temperature is that of a Debye spectrum with the same mean frequency, and can lie far from the usual one, which rests on the sound waves.", "The dispersion's lines are in the reciprocal axes of the conventional cell, and run from Γ up to the wave that doubles the primitive cell. A point with * is interpolated, which is least sure for the lowest branches, and can make a real mode imaginary. At ζ = 0 the longitudinal modes have their shift for that direction. The moments make some equivalent directions unlike. Each line is only one of those, and its indices don't say which. Only the lowest and the highest modes are listed, and … stands for the rest.", "The values leave out spin–orbit coupling.", "The remaining notes are on the crystal's structure and ground state.", "The gap in r²SCAN is typically 20 to 30% too narrow, by our tests.", "With spin–orbit coupling a gap in r²SCAN is usually too narrow, so it needn't be nearer the real one than the gap without.", "r²SCAN can choose the wrong magnetic order, or give one to a crystal that really has none."], "caution": "The crystal's structure or ground state is in some doubt; see the notes after the results.", "values": {"has_imaginary_modes": false, "highest_frequency_cm-1": 780, "optical_frequencies_at_gamma_cm-1": [62, 62, 87, 87, 90, 91, 92, 97, 100, 104, 104, 106, 106, 113, 123, 123, 126, 134, 134, 138, 138, 152, 152, 155, 155, 160, 160, 160, 182, 184, 203, 214, 239, 246, 257, 257, 268, 269, 269, 272, 273, 280, 280, 281, 281, 290, 290, 292, 298, 298, 308, 321, 324, 324, 332, 333, 333, 336, 336, 354, 361, 398, 401, 401, 407, 418, 418, 447, 454, 460, 460, 466, 466, 468, 503, 543, 557, 573, 580, 583, 583, 593, 593, 629, 629, 629, 644, 672, 685, 700, 700, 773, 780], "frequencies_at_zone_boundary_cm-1": {"X": [46, 46, 52, 52, 74, 74, 89, 89, 94, 94, 95, 95, 103, 103, 107, 107, 116, 116, 123, 123, 137, 137, 142, 142, 142, 142, 157, 157, 166, 166, 173, 173, 197, 197, 212, 212, 241, 241, 261, 261, 265, 265, 272, 272, 283, 283, 285, 285, 289, 289, 306, 306, 316, 316, 322, 322, 326, 326, 355, 355, 359, 359, 374, 374, 386, 386, 404, 404, 417, 417, 447, 447, 456, 456, 477, 477, 506, 506, 549, 549, 575, 575, 589, 589, 604, 604, 624, 624, 672, 672, 684, 684, 708, 708, 777, 777], "M": [48, 48, 70, 70, 70, 70, 81, 81, 84, 84, 105, 105, 111, 111, 118, 118, 123, 123, 125, 125, 135, 135, 139, 139, 146, 146, 146, 146, 157, 157, 165, 165, 200, 200, 203, 203, 234, 234, 258, 258, 262, 262, 274, 274, 286, 286, 286, 286, 294, 294, 300, 300, 319, 319, 339, 339, 342, 342, 354, 354, 365, 365, 369, 369, 386, 386, 390, 390, 423, 423, 427, 427, 448, 448, 506, 506, 520, 520, 545, 545, 574, 574, 591, 591, 602, 602, 613, 613, 649, 649, 681, 681, 724, 724, 777, 777], "A": [64, 64, 77, 77, 81, 81, 89, 89, 89, 89, 100, 100, 104, 104, 109, 109, 117, 117, 135, 135, 137, 137, 141, 141, 148, 148, 156, 156, 164, 164, 178, 178, 188, 188, 197, 197, 231, 231, 252, 252, 261, 261, 266, 266, 277, 277, 281, 281, 285, 285, 296, 296, 343, 343, 344, 344, 355, 355, 368, 368, 369, 369, 372, 372, 378, 378, 387, 387, 425, 425, 442, 442, 481, 481, 488, 488, 489, 489, 513, 513, 590, 590, 597, 597, 600, 600, 629, 629, 644, 644, 664, 664, 702, 702, 770, 770], "Z": [65, 65, 69, 69, 81, 81, 83, 83, 96, 98, 99, 105, 105, 106, 108, 108, 112, 116, 118, 127, 134, 134, 142, 144, 147, 147, 160, 160, 167, 171, 171, 173, 182, 187, 212, 238, 242, 251, 251, 256, 256, 266, 270, 277, 282, 282, 283, 285, 289, 289, 292, 292, 311, 311, 313, 313, 326, 326, 337, 337, 359, 360, 382, 382, 410, 410, 411, 411, 430, 433, 451, 457, 464, 464, 464, 464, 477, 508, 511, 525, 588, 595, 601, 601, 609, 609, 616, 629, 639, 639, 658, 658, 697, 716, 769, 769], "R": [69, 69, 71, 71, 81, 81, 84, 84, 96, 96, 97, 97, 106, 106, 109, 109, 115, 115, 130, 130, 135, 135, 143, 143, 148, 148, 159, 159, 164, 164, 176, 176, 181, 181, 212, 212, 238, 238, 254, 254, 264, 264, 269, 269, 274, 274, 282, 282, 289, 289, 291, 291, 319, 319, 321, 321, 354, 354, 359, 359, 364, 364, 371, 371, 399, 399, 412, 412, 428, 428, 432, 432, 467, 467, 486, 486, 498, 498, 509, 509, 588, 588, 612, 612, 615, 615, 624, 624, 636, 636, 648, 648, 708, 708, 769, 769]}, "dispersion_cm-1": {"(ζ, 0, 0)": {"ζ = 0": [0, 0, 0, 62, 62, 87, 90, 91, 92, 92, 97, 100, 104, 104, 106, 106, 113, 123, "…", 685, 696, 700, 700, 773, 780], "ζ = 1/4*": [25, 26, 50, 59, 66, 76, 88, 89, 91, 92, 94, 100, 102, 102, 108, "…", 695, 701, 705, 775, 780], "ζ = 1/2": [46, 46, 52, 52, 74, 74, 89, 89, 94, 94, 95, 95, 103, 103, 107, 107, 117, 117, 123, 123, 137, 137, 142, 142, 142, 142, 157, 157, 166, 166, "…", 624, 624, 672, 672, 684, 684, 708, 708, 777, 777]}, "(ζ, ζ, 0)": {"ζ = 0": [0, 0, 0, 62, 62, 87, 90, 91, 92, 92, 97, 100, 104, 104, 106, 106, 113, 123, "…", 685, 696, 700, 700, 773, 780], "ζ = 1/4*": [35, 36, 53, 68, 73, 78, 80, 85, 86, 89, 93, 99, 103, 105, 112, "…", 683, 712, 715, 775, 779], "ζ = 1/2": [48, 48, 70, 70, 70, 70, 81, 81, 84, 84, 105, 105, 111, 111, 118, 118, 123, 123, 125, 125, 135, 135, 139, 139, 146, 146, "…", 613, 613, 649, 649, 681, 681, 724, 724, 777, 777]}, "(0, 0, ζ)": {"ζ = 0": [0, 0, 0, 62, 62, 87, 87, 90, 92, 97, 100, 104, 104, 106, 106, 113, 115, 123, 123, "…", 672, 700, 700, 715, 776, 780], "ζ = 1/4*": [39, 39, 65, 66, 66, 83, 83, 94, 97, 97, 98, 99, 102, 108, 108, 113, 114, 114, 128, "…", 684, 685, 685, 716, 771, 777], "ζ = 1/2": [65, 65, 69, 69, 81, 81, 83, 83, 96, 98, 99, 105, 105, 106, 108, 108, 112, 116, "…", 658, 697, 716, 769, 769]}}, "density_of_states": {"bin_width_cm-1": 40, "percent_of_modes": [0, 5, 13, 10, 6, 3, 8, 8, 8, 5, 5, 4, 4, 2, 4, 6, 3, 3, 0, 2]}, "mean_frequency_cm-1": 320, "mean_frequency_by_element_cm-1": {"Gd": 131, "Re": 201, "O": 419}, "debye_temperature_of_the_mean_frequency_K": 613, "widest_gap_cm-1": 44, "branch_groups": [{"branches": 80, "range_cm-1": [0, 557], "kinetic_energy_percent": {"O": 56, "Gd": 30, "Re": 14}}, {"branches": 14, "range_cm-1": [573, 724], "kinetic_energy_percent": {"O": 96}}, {"branches": 2, "range_cm-1": [768, 780], "kinetic_energy_percent": {"O": 99}}], "zero_point_energy_meV_per_atom": 59.5, "vibrational_free_energy_meV_per_atom": {"50 K": 59, "100 K": 57, "200 K": 46, "298 K": 26, "600 K": -70, "1000 K": -254}, "vibrational_entropy_J_per_K_mol_atoms": {"50 K": 1.9, "100 K": 6.4, "200 K": 15.2, "298 K": 22.5, "600 K": 37.8, "1000 K": 50.1}, "isochoric_heat_capacity_J_per_K_mol_atoms": {"50 K": 4.0, "100 K": 9.3, "200 K": 16.4, "298 K": 19.9, "600 K": 23.4, "1000 K": 24.4}, "isochoric_specific_heat_at_298_K_J_per_g_K": 0.274, "mean_on_site_force_constant_N_per_m": {"Gd": 198, "Re": 663, "O": 192}, "rms_displacement_along_one_axis_at_298_K_Å": {"Gd": 0.068, "Re": 0.059, "O": 0.081}, "rms_displacement_along_one_axis_at_0_K_Å": {"Gd": 0.031, "Re": 0.026, "O": 0.056}, "rms_displacement_by_axis_at_298_K_Å": {"Gd": {"c": 0.068, "perpendicular to c": 0.068}, "Re": {"c": 0.054, "perpendicular to c": 0.061}, "O": {"c": 0.087, "perpendicular to c": 0.078}}}, "structure": {"origin_choice": 2, "cell": {"a": 8.577, "c": 5.712}, "sites": [["Gd", "8g", 0.0998, 0.6085, 0.2495], ["Re", "2c", 0.25, 0.25, 0.1511], ["Re", "2c", 0.25, 0.25, 0.5413], ["O", "2a", 0.25, 0.75, 0], ["O", "2b", 0.25, 0.75, 0.5], ["O", "8g", 0.0497, 0.1592, 0.6027], ["O", "8g", 0.0497, 0.3428, 0.0984]], "relaxed_in": "r²SCAN", "starting_structure": "a measured one from the Crystallography Open Database"}, "ground_state": {"method": "r²SCAN", "program": "dft", "energy_above_hull_meV_per_atom": 0, "magnetic_order": "antiferromagnetic"}, "notes_on_the_results": {"notes": ["The optical frequencies at Γ are without the shift of the longitudinal modes, which takes none above the highest.", "The zone's boundary is listed only where a wave doubles the cell. The softest mode there has 54% of its kinetic energy on Gd, 35% on Re and 10% on O, and moves the atoms mostly perpendicular to c.", "The forces are those of its calculated antiferromagnetic order at 0 K.", "The remaining notes are on the crystal's structure and ground state.", "The ground state's band edges weren't searched for again with spin–orbit coupling, so its gap with that may be too wide."]}, "run_times": {"this_property": ["r²SCAN single point, 224 runs (spin-polarised): from 69 s (32 atoms, 64 k-points) to 6.5 min (64 atoms, 32 k-points) on 16 vCPUs (Intel Xeon), summing to 13 h.", "PBEsol single point (32 atoms, 24 k-points, spin-polarised): 20 s on 16 vCPUs (AMD EPYC).", "PBEsol single point (32 atoms, 128 k-points, spin-polarised): 5 s on one H100 GPU.", "PBEsol single point (32 atoms, 90 k-points, spin-polarised): 95 s on 4 vCPUs (Intel Xeon 6975P-C).", "PBEsol relaxation (32 atoms, 54 k-points, spin-polarised, 7 steps): 6 s on one H100 GPU.", "PBEsol single point with band energies, 2 runs (32 atoms, 90 k-points, spin-polarised): 2.2 min (bands at 9 k-points) and 4.8 min (bands at 119 k-points) on 4 vCPUs.", "PBEsol single point with band energies (32 atoms, 90 k-points, bands at 25 k-points, spin-polarised): 59 s on 16 vCPUs (AMD EPYC).", "PBEsol DFPT permittivity and Born charges with their ground state (32 atoms, 90 k-points, further k-points of its own for the field's response, spin-polarised): 8.7 min on 16 vCPUs (AMD EPYC).", "phonopy, phonon spectrum and thermal properties from given force constants (32 atoms): 11 s on 4 vCPUs (AMD EPYC).", "phonopy, phonon density of states from given force constants (32 atoms): 5 s on 4 vCPUs (AMD EPYC).", "phonopy, phonon dispersion from given force constants (32 atoms): 2 s on 4 vCPUs (AMD EPYC).", "Together these used 211 vCPU-hours and 11 s of an H100."]}}